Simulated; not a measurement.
{"formula": "Li5GaS4", "space_group": "P2_1/m", "property": "band gap under pressure", "method": {"name": "r²SCAN, from cells of slightly less and more volume with the shape and atoms relaxed, at 0 K", "program": "dft", "known_error": "In our tests of r²SCAN on nine mostly stiff crystals without moments, the gap's dE/d ln V was on average 1.0 eV from the measured one and its dE/dP 7 meV per GPa, though a soft crystal's error per GPa can be many times that."}, "notes": ["The remaining notes are on the crystal's structure and ground state.", "The gap in r²SCAN is typically 20 to 30% too narrow, by our tests."], "caution": "Some of these results are doubtful; see the notes after them.", "structure": {"cell": {"a": 6.246, "b": 7.815, "c": 6.871, "beta": 90.67}, "sites": [["Li", "2a", 0, 0, 0], ["Li", "2e", 0.0085, 0.25, 0.4606], ["Li", "2e", 0.3448, 0.25, 0.8335], ["Li", "4f", 0.3549, 0.5134, 0.3337], ["Ga", "2e", 0.6287, 0.25, 0.1718], ["S", "2e", 0.2613, 0.25, 0.1733], ["S", "2e", 0.7527, 0.25, 0.8632], ["S", "4f", 0.2432, 0.5137, 0.669]], "relaxed_in": "r²SCAN", "starting_structure": "a calculated one from the Open Quantum Materials Database"}, "values": {"gap_slope_with_pressure_meV_per_GPa": -43.3, "gap_slope_with_log_volume_eV": 1.53, "least_direct_gap_slope_with_log_volume_eV": -0.69, "hydrostatic_bulk_modulus_GPa": 35.3}, "ground_state": {"method": "r²SCAN", "program": "dft", "energy_above_hull_meV_per_atom": 15, "band_gap_eV": 3.37, "magnetic_order": "none"}, "notes_on_the_results": {"notes": ["With 2% less and more volume (steps of 0.02 in ln V), and the shape and atoms relaxed, the pressure changes by +0.74 and −0.67 GPa, which is a bulk modulus of 35.3 GPa. Each 1% of volume changes a by 0.41%, b by 0.26% and c by 0.34%, and the angles too.", "The r²SCAN gap changes by −30 meV when squeezed and by +32 meV when stretched, so dE/d ln V is 1.53 eV and dE/dP is −43.3 meV per GPa.", "The least direct gap changes by +14 meV when squeezed and by −14 meV when stretched, so its dE/d ln V is −0.69 eV and its dE/dP is 19.6 meV per GPa.", "A slope of under 1 eV in the volume is within the method's error, so even its sign is unsure."]}, "run_times": {"this_property": ["r²SCAN relaxation in a fixed cell, 9 runs (20 atoms, 108 k-points): from 11 s (1 step) to 33 s (5 steps) on 16 vCPUs (AMD EPYC), summing to 2.7 min.", "r²SCAN single point with band energies, 3 runs (20 atoms, 36 k-points, bands at 50 k-points): 7 to 14 s each on 16 vCPUs (AMD EPYC), summing to 30 s.", "Together these used 51 vCPU-minutes."]}}